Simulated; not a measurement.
{"formula": "AuRhSe4", "space_group": "P2/m", "property": "Mössbauer parameters", "of": {"nucleus": "197Au"}, "method": {"name": "r²SCAN", "program": "dft", "known_error": "Those of linear gold(I) were 11 to 38% too small, and those of square-planar gold(III) up to 1.9 mm/s off, most of all where the measured one is near zero."}, "notes": ["Spin–orbit coupling is left out, which can move the gradients at and beside Au. In our tests it moved some heavy elements' by next to nothing, and Bi's in Bi₂Se₃ by over half."], "caution": "The crystal's structure or ground state is in some doubt; see the notes after the results.", "values": {"sites": {"Au": {"isomer_shift_mm_per_s": null, "quadrupole_splitting_mm_per_s": 2.65, "Vzz_1e21_V_per_m2": 24.4, "asymmetry": 0.35, "Vzz_axis": "at 88° to its shortest bond (to Se)"}}}, "structure": {"cell": {"a": 4.911, "b": 3.721, "c": 7.247, "beta": 91.55}, "sites": [["Au", "1a", 0, 0, 0], ["Rh", "1f", 0, 0.5, 0.5], ["Se", "2m", 0.301, 0, 0.3974], ["Se", "2n", 0.2069, 0.5, 0.8181]], "relaxed_in": "r²SCAN", "starting_structure": "a guess, made by putting other elements into another crystal's structure, and relaxing or resizing it with learned potentials"}, "ground_state": {"method": "r²SCAN", "program": "dft", "energy_above_hull_meV_per_atom": 0, "magnetic_order": "none"}, "notes_on_the_results": {"notes": ["The parameters are for atoms at rest. Velocities are for the γ ray of 77.3 keV. The splitting has the sign of eQVzz, for the ground level's tabulated quadrupole moment Q of +547 mb (Stone, IAEA, INDC(NDS)-0833, 2021).", "At Au the isomer shift comes out as +2.15 mm/s.", "By Löwdin's projections in the DFT code, Au's d orbitals hold 9.46 electrons, and dxy + dx²−y² − (dxz + dyz)/2 − dz² is −0.35, with z along the axis of Vzz. These counts move charge from anions to cations, so they compare only between sites with like neighbours, and to about 0.03 electron. A positive imbalance makes Vzz more positive, but uneven p orbitals, which aren't counted, often outweigh it.", "The isomer shift is against a source in Pt, from the density at the nucleus by a straight line that is fitted to the measured shifts of 12 sites. It misses those by nearly a fifth of their range, so the shift isn't given as a value.", "The remaining notes are on the crystal's structure and ground state.", "The ground state's bands, in r²SCAN, touch or overlap only slightly, and that functional can close a real gap."]}, "run_times": {"this_property": ["r²SCAN single point with electric field gradients (6 atoms, 2,880 k-points): 32 s on 16 vCPUs (Intel Xeon).", "r²SCAN single point with electric field gradients on a coarser k-mesh as a check (6 atoms, 1,386 k-points): 69 s on 4 vCPUs (Intel Xeon).", "r²SCAN single point (6 atoms, 660 k-points): 36 s on 4 vCPUs (AMD EPYC).", "Together these used 16 vCPU-minutes."]}}